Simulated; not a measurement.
{"formula": "TbNiB4", "space_group": "I4/mmm", "property": "optical response and colour of a metal", "method": {"name": "r²SCAN", "program": "our DFT code", "known_error": "In our tests on 21 metals, its reflectance near 633 nm missed the measured one by 4 percentage points in the median, but by 19 to 28 in copper, TiN and AuAl₂, and in an earlier test by 38 in VN."}, "notes": ["The spectrum is that of independent particles, without local fields or spin–orbit coupling. The free electrons' damping isn't calculated, but taken as 0.1 eV. The transitions between bands are smeared by 0.1 eV, and their lifetimes, which would smooth peaks and dips, are left out.", "A reflectance is a flat surface's at normal incidence, and the colour is that of its mirror reflection in daylight. They and ε are means over polarisations. The film is free-standing and has that mean ε, and the sunlight is AM1.5G. The sphere is far smaller than the wavelength, and a value for a range is a mean over photon energy.", "The 4f electrons of Tb are held in the core, so every transition from or to them is missing.", "The lowest plasmon is taken as the first energy at which ε₁ rises through zero with an ε₂ under 2, or under 5 if that zero is sharp. The strongest peak of energy loss can lie far higher. Over 8 eV ε₁ often grazes zero, so the plasmon can be many eV wide, and another zero could have counted. Its energy hasn't been tested against measurement.", "The remaining notes are on the crystal's structure and ground state.", "Tb is calculated as trivalent, with its 4f electrons held in the core, so their moment and levels are left out. Its PAW file is pslibrary's, regenerated with an added f projector that was set by agreement with VASP."], "values": {"unscreened_plasma_energy_of_free_electrons_eV": 2.8, "polarisation_of_plasmon_and_onset": "none, as they are those of the mean ε", "lowest_plasmon_eV": 19.54, "interband_onset_eV": null, "reflectance_percent": {"450 nm": 42, "550 nm": 48, "633 nm": 49, "650 nm": 50}, "permittivity_at_633_nm": {"ε1": 0.95, "ε2": 17}, "interband_ε2": {"0.5 eV": 46, "0.75 eV": 40, "1 eV": 22, "1.25 eV": 22, "1.5 eV": 21, "2 eV": 16, "3 eV": 9.5, "5 eV": 7.5}, "colour_CIELAB": {"L*": 74, "a*": 0, "b*": 6, "C*": 6}, "sunlight_absorbed_by_an_opaque_piece_percent": 49, "daylight_through_a_10_nm_film_percent": 31, "width_of_hyperbolic_range_eV": 0.0, "absorption_of_a_small_sphere_in_water_um2_per_um3": {"400 to 700 nm": 18, "700 to 1350 nm": 6.0}, "mean_interband_ε2_from_800_to_2500_nm": 29}, "structure": {"cell": {"a": 7.521, "c": 8.512}, "sites": [["Tb", "4d", 0, 0.5, 0.25], ["Tb", "4e", 0, 0, 0.2958], ["Ni", "8i", 0.2273, 0, 0], ["B", "16l", 0.2236, 0.388, 0], ["B", "16m", 0.2331, 0.2331, 0.1524]], "relaxed_in": "r²SCAN", "starting_structure": "a calculated one from the Materials Project"}, "ground_state": {"method": "r²SCAN", "program": "our DFT code", "energy_above_hull_meV_per_atom": 0, "magnetic_order_without_4f_moments": "none"}, "notes_on_the_results": {"notes": ["The free electrons' plasma energy is 2.80 eV (2.8 across c and 2.9 along c). The mean ε₁ first rises through zero at 0.55 eV, but with an ε₂ of 49 that is too damped to count as a plasmon. The lowest zero that is sharp, or has little loss, is the plasmon at 19.54 eV.", "The mean ε₂ of the transitions between bands is already over 1 at 0.3 eV, the lowest energy that is looked at, so no onset is given. A clear window, in which it stays under 1 just above the plasmon, is looked for only where the plasmon lies under 5 eV.", "At 633 nm, depending on the polarisation, it reflects 52% across c and 44% along c, a contrast of 8 points.", "The absorption of a small sphere of it in water has no strong, clear peak between 0.5 and 5 eV, but rises to 45 μm² per μm³ by 5 eV. The sphere's plasmon needs ε₁ near −3.5 and a small ε₂.", "From 2.13 eV to 2.48 eV, ε₁ is negative for one polarisation and positive for another, and that is the widest of several such stretches. But to count as hyperbolic it has to be larger in size than ε₂ in both, and no such range is 0.05 eV wide. Within that stretch it comes nearest at 2.32 eV, where ε is −1.6 + 15i across c and 2.8 + 11i along c."]}, "run_times": {"this_property": ["Our DFT code, r²SCAN single point with independent-particle optics (24 atoms, 256 k-points, 122 empty bands): 34 min on 4 vCPUs (AMD EPYC)."]}}